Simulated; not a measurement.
{"formula": "CsRbRhF6", "space_group": "P3m1", "property": "magnetic ordering temperature, exchange couplings and magnons", "method": {"name": "r²SCAN fit to collinear orders' energies, with a classical Monte Carlo", "program": "The DFT code and UppASD 6.0.2", "known_error": "On insulators in our tests, it came within a quarter of the measured ordering temperature for 8 of 17, and was mostly too high."}, "notes": ["The couplings are from the energies of collinear orders, with the relaxed crystal held. 12 runs were made, in cells of up to 36 atoms. The k-meshes have 36 to 75 points.", "The magnons are from linear spin-wave theory without anisotropy.", "The Curie–Weiss temperature is much rougher than an ordering temperature, and can have the wrong sign where couplings compete.", "A coupling's neighbours are the number of such pairs that an atom of its first site has, on average.", "With the same couplings, quantum spins S would have mean-field and Curie–Weiss temperatures (S + 1)/S times as large as these classical ones.", "The remaining notes are on the crystal's structure and ground state.", "r²SCAN can choose the wrong magnetic order, or give one to a crystal that really has none."], "caution": "The crystal's structure or ground state is in some doubt; see the notes after the results.", "values": {"neel_temperature_K": 3.3, "mean_field_temperature_K": 6.6, "curie_weiss_temperature_K": -4.3, "model_keeps_the_order": true, "magnon_bandwidth_meV": 3.7, "fastest_magnon_speed_km_per_s": 2.1, "slowest_magnon_speed_km_per_s": 0.8, "mean_spins_with_what_they_induce_μB": {"Rh": 1.0}, "chief_couplings": [{"pair": "Rh–Rh", "distance_Å": 4.91, "neighbours": 2, "spins": "opposed", "J_meV": -0.72}, {"pair": "Rh–Rh", "distance_Å": 6.08, "neighbours": 6, "spins": "parallel", "J_meV": 0.05}, {"pair": "Rh–Rh", "distance_Å": 7.81, "neighbours": 12, "spins": "opposed", "J_meV": 0.0}]}, "structure": {"cell": {"a": 6.077, "c": 4.911}, "sites": [["Cs", "1a", 0, 0, 0], ["Rb", "1b", "1/3", "2/3", 0.4211], ["Rh", "1c", "2/3", "1/3", 0.703], ["F", "3d", 0.5138, 0.4862, 0.9189], ["F", "3d", 0.8177, 0.1823, 0.4834]], "relaxed_in": "r²SCAN", "starting_structure": "a calculated one from the Alexandria database"}, "ground_state": {"method": "r²SCAN", "program": "dft", "energy_above_hull_meV_per_atom": 7, "magnetic_order": "antiferromagnetic"}, "notes_on_the_results": {"notes": ["They are fitted to E = −Σ J e·e over pairs of unit vectors, so a positive J favours parallel spins. There are 3 couplings, out to 7.8 Å, which take in those of longer bonds. The fit misses the energies by 0.00 meV per spin, where those energies span 1.6 meV per spin.", "All of one atom's couplings add up to: Rh +1.70 meV. In such a sum each counts as positive where it favours this order. In the model, parallel spins lie 1.4 meV per spin above this order, with the structure held.", "In the model this order is stable against every small turn, so no spiral, canting or other order lies lower.", "The remaining notes are on the crystal's structure and ground state.", "Without a U, the gap in r²SCAN of a compound with moments on an open d shell can be several times too narrow.", "The ground state leaves out spin–orbit coupling, which is strong on Rh, and can change or remove the moments, and with them the order and any gap."]}, "run_times": {"this_property": ["r²SCAN single point, 2 runs (18 atoms, 75 k-points, spin-polarised): 28 to 61 s each on 4 vCPUs (Intel Xeon).", "r²SCAN single point, 10 runs (spin-polarised): from 15 s (18 atoms, 60 k-points) to 73 s (36 atoms, 36 k-points) on 16 vCPUs (Intel Xeon), summing to 6.3 min.", "UppASD, classical Heisenberg Monte Carlo temperature scan with the model's ground state and spin waves (2 spins and 20 couplings per cell, supercells of some thousands of spins): 29 s on 16 vCPUs (AMD EPYC).", "Together these used 1.9 vCPU-hours."]}}